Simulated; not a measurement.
{"formula": "BaMnRuO6", "space_group": "P312", "property": "band gap", "method": {"name": "HSE06, without phonons or spin–orbit coupling", "program": "dft", "known_error": "In our tests on 44 magnetic insulators of 3d metals, HSE06 missed the measured gap, mostly an edge of absorption, by 0.7 eV on average, and was usually too wide."}, "notes": ["The least direct gap is taken within one spin.", "HSE06's band edges were sought on its k-mesh, at points where the ground state's bands lie at or near their edges, and where its own levels pointed to a narrower gap. So a place that symmetry doesn't fix is usually taken from those bands, and is only rough.", "An atomic sphere holds only a third to three quarters of a 4d or 5d ion's spin.", "Coordinates of k are in the reciprocal axes of the conventional cell.", "The remaining notes are on the crystal's structure and ground state.", "r²SCAN+U can choose the wrong magnetic order, or give one to a crystal that really has none."], "caution": "Some of these results are doubtful; see the notes after them.", "values": {"band_gap_eV": 1.33, "gap_type": "indirect", "valence_top_at": "M", "conduction_bottom_at": "near k = (0.33, 0, 0)", "least_direct_gap_eV": 1.36, "least_direct_gap_at": "M", "sizes_of_the_largest_moments_within_atomic_spheres_μB": {"Mn": 2.58, "Ru": 1.0, "O": 0.14}}, "structure": {"cell": {"a": 5.099, "c": 5.702}, "sites": [["Ba", "1a", 0, 0, 0], ["Mn", "1d", "1/3", "2/3", 0.5], ["Ru", "1f", "2/3", "1/3", 0.5], ["O", "6l", 0.0029, 0.3945, 0.6874]], "relaxed_in": "r²SCAN+U (U = 1.7 eV on Mn)", "starting_structure": "a calculated one from the Alexandria database"}, "ground_state": {"method": "r²SCAN+U", "program": "dft", "energy_above_hull_meV_per_atom": 14, "band_gap_eV": 0.14, "magnetic_order": "ferrimagnetic", "kind_of_order_is_decided_in_this_method": false}, "notes_on_the_results": {"notes": ["At their nearest, the two edges' k-points lie 0.24 Å⁻¹ apart.", "Both edges belong to the minority spin.", "HSE06 can hold up moments and open a false gap in a compound of a 4d or 5d metal that is really a metal, as many ruthenates and molybdates are.", "The remaining notes are on the crystal's structure and ground state.", "The magnetic order is undecided, since the lowest states are too close to rank with confidence.", "A distortion to a lower symmetry strains the crystal by up to 1.8% and shifts atoms by up to 0.05 Å, which is averaged out in the structure that is given.", "The ground state leaves out spin–orbit coupling, which is strong on Ru, and can change or remove the moments, and with them the order and any gap."]}, "run_times": {"this_property": ["HSE06 single point with band energies, 2 runs (9 atoms, 63 k-points, spin-polarised): 30 s (bands at 7 k-points) and 32 s (bands at 5 k-points) on 16 vCPUs (AMD EPYC)."]}}